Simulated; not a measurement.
{"formula": "PdCu4Au", "space_group": "F-43m", "property": "electric field gradients and quadrupole couplings", "method": {"name": "r²SCAN", "program": "dft", "known_error": "In our tests on 74 crystals, 83 quadrupole couplings of various elements lay typically 10% from the measured ones, and within 25% four times in five, though small ones can be far off."}, "notes": ["The gradients are for atoms at rest. Vzz is the tensor's principal value of largest size. A coupling is the size of eQVzz/h, for the isotope's tabulated quadrupole moment Q (Stone, IAEA, INDC(NDS)-0833, 2021).", "Spin–orbit coupling is left out, which can move the gradients at and beside Au. In our tests it moved some heavy elements' by next to nothing, and Bi's in Bi₂Se₃ by over half."], "values": {"sites": {"Pd": {"Vzz_1e21_V_per_m2": 0.0}, "Cu": {"Vzz_1e21_V_per_m2": -0.5, "asymmetry": 0.0, "Vzz_axis": "along ⟨111⟩", "isotope": "63Cu", "quadrupole_coupling_size_MHz": 2.68, "highest_NQR_line_MHz": 1.34}, "Au": {"Vzz_1e21_V_per_m2": 0.0}}}, "structure": {"cell": {"a": 6.788}, "sites": [["Pd", "4a", 0, 0, 0], ["Cu", "16e", 0.6252, 0.6252, 0.6252], ["Au", "4c", 0.25, 0.25, 0.25]], "relaxed_in": "r²SCAN", "starting_structure": "a calculated one from the Alexandria database"}, "ground_state": {"method": "r²SCAN", "program": "dft", "energy_above_hull_meV_per_atom": 68, "magnetic_order": "none"}, "notes_on_the_results": {"notes": ["Among the atoms of Cu, Vzz lies along 4 different directions.", "By Löwdin's projections, Cu's d orbitals hold 9.81 electrons, and dxy + dx²−y² − (dxz + dyz)/2 − dz² is +0.04, with z along the axis of Vzz. These counts move charge from anions to cations, so they compare only between sites with like neighbours, and to about 0.03 electron. A positive imbalance makes Vzz more positive, but uneven p orbitals, which aren't counted, often outweigh it."]}, "run_times": {"this_property": ["r²SCAN single point with electric field gradients, 2 runs (6 atoms): 21 s (13×13×13 k-mesh) and 36 s (17×17×17 k-mesh) on 4 vCPUs (Intel Xeon).", "r²SCAN single point (6 atoms, 11×11×11 k-mesh): 17 s on 4 vCPUs (Intel Xeon).", "Together these used 4.9 vCPU-minutes."]}}